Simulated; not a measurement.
{"material": "Au(111) on LiTaO₃(10−10) (lithium niobate structure)", "family": "metal films on oxides and halides", "design": {"metal": "Au(111)", "substrate": "LiTaO3(10-10)"}, "interface": "Au(111) on LiTaO₃(10−10) (lithium niobate structure)", "metal_structure": "fcc", "model": "A clean film on a clean face, at 0 K. It is strained to a common cell with at least six of its atoms to a layer, and never to a smaller one or a multiple of that, even where the two lattices match, so it usually meets the face at many different sites. The work of adhesion is the work to part them, or twice the metal's surface energy if that is less. The contact angle follows from it by the Young–Dupré equation.", "method": "r²SCAN+rVV10 with PAW at 450 eV, in the DFT code. The learned potential PET-MAD searched for the face's reconstruction and the film's placing, and DFT relaxed the lowest that it found, with the ceramic's lower half held and the film's outer layers rigid. There is no dipole correction. Each material's crystal and surface energy, and an insulator's band edges, were calculated once beforehand, and aren't among this design's timed runs.", "check_against_measurements": {"summary": "The work of adhesion was compared with published wetting, mostly read at second hand (Harding 1970, Ogino 1973, Li 1992, Gladkikh 2015, and others). Nearly all is of liquid drops, whose works were divided by 0.78, the median ratio of the liquids' measured tensions to the calculated surface energies. On 46 pairs, changes were 0.73 J/m² off, against 0.84 for predicting none, but changes of substrate alone were no better than predicting none, and Fe, Co and Ni on silica came out about 1 J/m² too low. So the least change is supported only for a change of metal. A single contact angle, fitted to all pairs, does better, at 0.60. Pairs that reacted in the laboratory were left out, though some are allowed here, such as Ti on MgO. The angle was not scored, and the height and the barrier are unchecked. Three pairs that were found later, on Y₂O₃ and BaTiO₃, were missed by 0.4 to 0.6 J/m², and leave those figures nearly as they are. Only 16 of the listed crystals were compared, so the rest are unchecked, as are films of Sb, Bi and compounds.", "properties": {"work of adhesion": {"bar": "missed, with an error in a change of 0.73 J/m² where at most 0.45 was allowed, and 73% of signs right where 80% were needed", "least_change_taken_as_resolved": "0.8 J/m²"}}, "failed": {"a work of adhesion's change between two substrates": "an error in a change of 0.68 J/m², against a bar of 0.45 and 0.60 for predicting no change"}}, "warnings": ["There is no Hubbard U, and no spin unless the metal is a magnet, so electrons that pass to the oxide's cations are poorly described."], "work_of_adhesion_J_per_m2": 0.58, "work_to_part_J_per_m2": 0.58, "work_to_part_before_sides_relax_J_per_m2": 0.87, "work_to_part_by_PET_MAD_J_per_m2": 0.05, "given_back_as_sides_relax_J_per_m2": {"film": 0.01, "ceramic": 0.28}, "contact_angle_degrees": 122, "metal_surface_energy_J_per_m2": 1.22, "ceramic_surface_energy_mean_of_both_faces_J_per_m2": 1.66, "first_layer_above_highest_ceramic_atom_angstrom": 2.19, "first_layer_to_nearest_ceramic_atom": {"Au–O": {"least_angstrom": 2.28, "mean_angstrom": 2.89, "film_atoms": 10, "film_atoms_near_the_least": 2, "near_means_within_angstrom": 0.35}, "Au–Li": {"least_angstrom": 2.83, "mean_angstrom": 3.41, "film_atoms": 10, "film_atoms_near_the_least": 4, "near_means_within_angstrom": 0.35}, "Au–Ta": {"least_angstrom": 2.97, "mean_angstrom": 3.64, "film_atoms": 10, "film_atoms_near_the_least": 3, "near_means_within_angstrom": 0.35}}, "in_the_top_angstrom_of_a_cell_of_the_bare_face": "4 O and 2 Li", "area_angstrom2": 70.4, "film_principal_strains": [0.0187, -0.0506], "angle_as_laid_between_film_shortest_in_plane_bond_and_face_shortest_repeat_degrees": 28.3, "k_mesh": [5, 2, 1], "electron_barrier_with_HSE06_edges_eV": 2.39, "ceramic_HSE06_gap_on_its_mesh_eV": 5.48, "barrier_range_over_the_middle_atoms_eV": 1.36, "barrier_definition": "The bulk's HSE06 conduction edge, lined up on the electrostatic potential at the slab's middle atoms, less the slab's r²SCAN+rVV10 Fermi level. The range is the span of those atoms' line-ups. That span is between single sites of a thin, relaxed slab, and isn't the mean's error. In 173 test designs the innermost atoms alone moved the mean by at most about 0.25 eV.", "bulk_HSE06_and_r2SCAN_edges_seconds_on_16_CPUs": 25, "crystals": ["LiTaO₃ is indexed in R3c, with a = 5.116 Å, c = 13.763 Å, as DFT relaxed it. It started from the Crystallography Open Database's entry 2101846, which PET-MAD relaxed first."], "structure_relaxed_by_PET_MAD": {"cell_angstrom": [[-1.782, 4.795, 0.0], [-12.901, -4.795, 0.0], [0.0, 0.0, 30.116]], "elements": ["O", "O", "O", "O", "Li", "Li", "Ta", "Ta", "O", "O", "O", "O", "O", "O", "Li", "Li", "Ta", "Ta", "O", "O", "O", "O", "O", "O", "Li", "Li", "Ta", "Ta", "O", "O", "O", "O", "O", "O", "Li", "Li", "Ta", "Ta", "O", "O", "O", "O", "O", "O", "Li", "Li", "Ta", "Ta", "O", "O", "O", "O", "O", "O", "Li", "Li", "Ta", "Ta", "O", "O", "Au", "Au", "Au", "Au", "Au", "Au", "Au", "Au", "Au", "Au", "Au", "Au", "Au", "Au", "Au", "Au", "Au", "Au", "Au", "Au", "Au", "Au", "Au", "Au", "Au", "Au", "Au", "Au", "Au", "Au", "Au", "Au", "Au", "Au", "Au", "Au", "Au", "Au", "Au", "Au"], "positions_angstrom": [[-14.288, -0.324, 5.5], [-6.363, -1.895, 5.5], [-5.072, 1.772, 6.428], [-10.917, -2.257, 6.429], [-4.537, -1.643, 6.149], [-12.741, 0.679, 6.149], [-8.908, 1.935, 6.781], [-0.813, -0.092, 6.781], [-9.426, 0.166, 6.499], [-2.361, 0.91, 6.499], [-8.408, -1.944, 7.792], [-2.968, 3.173, 7.793], [-12.737, -3.861, 8.012], [-7.499, 1.798, 8.012], [-1.18, 2.362, 8.211], [-7.583, -0.162, 8.21], [-3.961, 1.321, 7.727], [-10.369, -1.19, 7.727], [-4.291, -0.567, 7.999], [-11.852, 0.025, 8.0], [-5.011, 1.967, 9.244], [-10.742, -2.364, 9.244], [-9.138, 0.026, 9.415], [-2.234, 1.204, 9.415], [-8.635, -3.21, 9.463], [-2.185, -0.812, 9.463], [-13.212, 0.546, 9.463], [-4.98, -1.851, 9.463], [-13.529, -1.327, 9.662], [-6.443, -0.639, 9.662], [-12.725, -3.635, 10.774], [-7.345, 1.635, 10.776], [-3.987, -0.815, 10.829], [-11.787, 0.408, 10.83], [-5.17, 0.763, 10.698], [-11.663, -1.563, 10.706], [-8.078, -0.267, 10.886], [-1.622, 2.119, 10.888], [-8.414, -2.154, 11.09], [-3.096, 3.342, 11.09], [-9.208, 0.374, 12.339], [-2.063, 0.897, 12.339], [-13.565, -1.42, 12.334], [-6.535, -0.611, 12.32], [-1.931, 4.792, 12.322], [-6.553, -2.51, 12.346], [-4.461, 3.774, 12.554], [-9.147, -3.372, 12.556], [-5.186, 1.902, 12.526], [-10.937, -2.465, 12.566], [-4.038, -0.465, 13.902], [-11.583, 0.105, 13.907], [-8.424, -2.242, 13.754], [-3.178, 3.392, 13.756], [-8.504, -0.395, 14.182], [-2.046, 1.944, 14.197], [-12.24, -1.631, 13.59], [-5.663, 0.434, 13.554], [-13.066, -2.732, 14.778], [-7.007, 0.783, 14.719], [-17.243, 3.549, 17.246], [-15.052, 1.619, 17.28], [-19.81, 2.588, 17.252], [-17.649, 0.678, 17.244], [-22.399, 1.631, 17.276], [-20.209, -0.307, 17.282], [-24.982, 0.673, 17.235], [-22.799, -1.256, 17.256], [-27.556, -0.276, 17.28], [-25.372, -2.185, 17.23], [-16.024, 0.328, 19.752], [-15.628, 3.199, 19.762], [-18.601, -0.637, 19.781], [-18.21, 2.244, 19.779], [-21.186, -1.602, 19.768], [-20.785, 1.277, 19.771], [-23.769, -2.56, 19.776], [-23.367, 0.318, 19.768], [-26.347, -3.509, 19.765], [-25.945, -0.637, 19.775], [-16.61, 1.911, 22.248], [-14.429, -0.007, 22.248], [-19.19, 0.952, 22.248], [-17.009, -0.966, 22.248], [-21.771, -0.007, 22.248], [-19.589, -1.925, 22.248], [-24.351, -0.966, 22.248], [-22.17, -2.884, 22.248], [-26.931, -1.925, 22.248], [-24.75, -3.843, 22.248], [-17.204, 3.51, 24.616], [-15.023, 1.592, 24.616], [-19.785, 2.551, 24.616], [-17.603, 0.633, 24.616], [-22.365, 1.592, 24.616], [-20.184, -0.326, 24.616], [-24.945, 0.633, 24.616], [-22.764, -1.285, 24.616], [-27.525, -0.326, 24.616], [-25.344, -2.244, 24.616]]}, "structure_relaxed_by_DFT": {"cell_angstrom": [[-1.782, 4.795, 0.0], [-12.901, -4.795, 0.0], [0.0, 0.0, 30.116]], "elements": ["O", "O", "O", "O", "Li", "Li", "Ta", "Ta", "O", "O", "O", "O", "O", "O", "Li", "Li", "Ta", "Ta", "O", "O", "O", "O", "O", "O", "Li", "Li", "Ta", "Ta", "O", "O", "O", "O", "O", "O", "Li", "Li", "Ta", "Ta", "O", "O", "O", "O", "O", "O", "Li", "Li", "Ta", "Ta", "O", "O", "O", "O", "O", "O", "Li", "Li", "Ta", "Ta", "O", "O", "Au", "Au", "Au", "Au", "Au", "Au", "Au", "Au", "Au", "Au", "Au", "Au", "Au", "Au", "Au", "Au", "Au", "Au", "Au", "Au", "Au", "Au", "Au", "Au", "Au", "Au", "Au", "Au", "Au", "Au", "Au", "Au", "Au", "Au", "Au", "Au", "Au", "Au", "Au", "Au"], "positions_angstrom": [[-14.288, -0.324, 5.5], [-6.363, -1.895, 5.5], [-5.072, 1.772, 6.428], [-10.917, -2.257, 6.429], [-4.537, -1.643, 6.149], [-12.741, 0.679, 6.149], [-8.908, 1.935, 6.781], [-0.813, -0.092, 6.781], [-9.426, 0.166, 6.499], [-2.361, 0.91, 6.499], [-8.408, -1.944, 7.792], [-2.968, 3.173, 7.793], [-12.737, -3.861, 8.012], [-7.499, 1.798, 8.012], [-1.18, 2.362, 8.211], [-7.583, -0.162, 8.21], [-3.961, 1.321, 7.727], [-10.369, -1.19, 7.727], [-4.291, -0.567, 7.999], [-11.852, 0.025, 8.0], [-5.011, 1.967, 9.244], [-10.742, -2.364, 9.244], [-9.138, 0.026, 9.415], [-2.234, 1.204, 9.415], [-8.635, -3.21, 9.463], [-2.185, -0.812, 9.463], [-13.212, 0.546, 9.463], [-4.98, -1.851, 9.463], [-13.529, -1.327, 9.662], [-6.443, -0.639, 9.662], [-12.705, -3.612, 10.771], [-7.317, 1.635, 10.777], [-3.963, -0.818, 10.805], [-11.77, 0.429, 10.804], [-5.125, 0.783, 10.733], [-11.609, -1.543, 10.731], [-8.056, -0.257, 10.873], [-1.598, 2.126, 10.874], [-8.426, -2.134, 11.052], [-3.105, 3.307, 11.059], [-9.264, 0.356, 12.274], [-2.114, 0.876, 12.276], [-13.573, -1.42, 12.4], [-6.544, -0.596, 12.393], [-1.919, 4.861, 12.868], [-6.499, -2.543, 12.832], [-4.47, 3.768, 12.488], [-9.159, -3.369, 12.486], [-5.103, 1.841, 12.523], [-10.9, -2.323, 12.519], [-4.085, -0.507, 13.751], [-11.661, 0.122, 13.758], [-8.385, -2.266, 13.727], [-3.167, 3.443, 13.742], [-8.627, -0.379, 13.926], [-2.119, 1.86, 13.934], [-12.243, -1.726, 13.628], [-5.739, 0.504, 13.62], [-13.06, -3.299, 14.26], [-7.375, 1.179, 14.253], [-17.323, 3.234, 16.448], [-15.113, 1.254, 16.506], [-19.885, 2.296, 16.432], [-17.74, 0.385, 16.475], [-22.509, 1.412, 16.508], [-20.314, -0.527, 16.407], [-25.08, 0.385, 16.488], [-22.889, -1.531, 16.471], [-27.616, -0.645, 16.402], [-25.45, -2.462, 16.395], [-16.069, 0.018, 18.889], [-15.671, 2.882, 18.882], [-18.648, -0.961, 18.904], [-18.255, 1.934, 18.915], [-21.228, -1.905, 18.883], [-20.828, 0.967, 18.914], [-23.823, -2.868, 18.908], [-23.41, 0.019, 18.892], [-26.378, -3.842, 18.879], [-25.993, -0.959, 18.928], [-16.615, 1.543, 21.299], [-14.434, -0.375, 21.299], [-19.195, 0.584, 21.299], [-17.014, -1.334, 21.299], [-21.776, -0.375, 21.299], [-19.594, -2.293, 21.299], [-24.356, -1.334, 21.299], [-22.174, -3.252, 21.299], [-26.936, -2.293, 21.299], [-24.755, -4.211, 21.299], [-17.209, 3.142, 23.666], [-15.028, 1.224, 23.666], [-19.79, 2.183, 23.666], [-17.608, 0.265, 23.666], [-22.37, 1.224, 23.666], [-20.188, -0.694, 23.666], [-24.95, 0.265, 23.666], [-22.769, -1.653, 23.666], [-27.53, -0.694, 23.666], [-25.349, -2.612, 23.666]]}, "run_times": ["search of a film's placings with PET-MAD (100 atoms): 72 s on 16 vCPUs (AMD EPYC).", "r²SCAN+rVV10 relaxation of a slab, 5 runs (40 to 100 atoms): 70 to 2,567 s each on 16 vCPUs (AMD EPYC, Intel Xeon).", "r²SCAN+rVV10 levels of a slab (100 atoms): 91 s on 16 vCPUs (AMD EPYC)."]}